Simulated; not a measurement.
{"formula": "HfNb11", "space_group": "Cmmm", "property": "optical response and colour of a metal", "method": {"name": "r²SCAN", "program": "dft", "known_error": "In our tests on 21 metals, its reflectance near 633 nm missed the measured one by 4 percentage points in the median, but by 19 to 28 in copper, TiN and AuAl₂, and in an earlier test by 38 in VN."}, "notes": ["The spectrum is that of independent particles, without local fields or spin–orbit coupling. The free electrons' damping isn't calculated, but taken as 0.1 eV. The transitions between bands are smeared by 0.1 eV, and their lifetimes, which would smooth peaks and dips, are left out.", "A reflectance is a flat surface's at normal incidence, and the colour is that of its mirror reflection in daylight. They and ε are means over polarisations. The film is free-standing and has that mean ε, and the sunlight is AM1.5G. The sphere is far smaller than the wavelength, and a value for a range is a mean over photon energy. The dip is the lowest clear local minimum from 390 to 750 nm, and its place is only rough.", "The lowest plasmon is taken as the first energy at which ε₁ rises through zero with an ε₂ under 2, or under 5 if that zero is sharp. The strongest peak of energy loss can lie far higher. Over 8 eV ε₁ often grazes zero, so the plasmon can be many eV wide, and another zero could have counted. Its energy hasn't been tested against measurement."], "structure": {"cell": {"a": 4.709, "b": 14.047, "c": 6.654}, "sites": [["Hf", "2a", 0, 0, 0], ["Nb", "2d", 0, 0, 0.5], ["Nb", "4i", 0, 0.3354, 0], ["Nb", "4j", 0, 0.3334, 0.5], ["Nb", "4l", 0, 0.5, 0.2627], ["Nb", "8n", 0, 0.172, 0.2517]], "relaxed_in": "r²SCAN", "starting_structure": "a guess, made by putting other elements into another crystal's structure, and relaxing or resizing it with learned potentials"}, "values": {"unscreened_plasma_energy_of_free_electrons_eV": 6.14, "least_unscreened_plasma_energy_over_polarisations_eV": 5.62, "polarisation_of_plasmon_and_onset": "along c", "lowest_plasmon_eV": 10.37, "interband_onset_eV": null, "reflectance_percent": {"450 nm": 55, "550 nm": 50, "633 nm": 56, "650 nm": 58}, "permittivity_at_633_nm": {"ε1": -4.6, "ε2": 15}, "dip_in_reflectance": {"wavelength_nm": 540, "reflectance_percent": 50}, "interband_ε2": {"0.5 eV": 121, "0.75 eV": 37, "1 eV": 21, "1.25 eV": 18, "1.5 eV": 16, "2 eV": 14, "3 eV": 18, "5 eV": 18}, "plasmonic_quality_−ε1/ε2_at_633_nm": 0.32, "colour_CIELAB": {"L*": 77, "a*": 4, "b*": -3, "C*": 5}, "sunlight_absorbed_by_an_opaque_piece_percent": 30, "daylight_through_a_10_nm_film_percent": 26, "width_of_hyperbolic_range_eV": 0.0, "absorption_of_a_small_sphere_in_water_um2_per_um3": {"400 to 700 nm": 14, "700 to 1350 nm": 3.8}, "mean_interband_ε2_from_800_to_2500_nm": 33}, "ground_state": {"method": "r²SCAN", "program": "dft", "energy_above_hull_meV_per_atom": 22, "magnetic_order": "none"}, "notes_on_the_results": {"notes": ["The free electrons' plasma energy is 6.14 eV (5.8 along a, 5.6 along b and 6.9 along c). The plasmon is given for light polarised along c, where the crystal conducts best. That polarisation's ε₁ first rises through zero at 2.25 eV, but with an ε₂ of 17 that is too damped to count as a plasmon. The lowest zero that is sharp, or has little loss, is the plasmon at 10.37 eV.", "Up to 8 eV, the mean ε₂ of the transitions between bands has local peaks of 20 at 2.7 eV and 23 at 4.7 eV. For light polarised along c, the ε₂ of the transitions between bands is already over 1 at 0.3 eV, the lowest energy that is looked at, so no onset is given. A clear window, in which it stays under 1 just above the plasmon, is looked for only where the plasmon lies under 5 eV.", "At 633 nm, depending on the polarisation, it reflects 57% along a, 55% along b and 56% along c, a contrast of 3 points by the unrounded values.", "Between 0.5 and 5 eV, a small sphere of it in water absorbs with its most prominent peak at 4.08 eV, where its cross-section for each volume is 26 μm² per μm³ and ε is 0.97 + 15i. The sphere's plasmon needs ε₁ near −3.5 and a small ε₂.", "From 3.61 eV to 3.74 eV, ε₁ is negative for one polarisation and positive for another, and that is the widest of several such stretches. But to count as hyperbolic it has to be larger in size than ε₂ in both, and no such range is 0.05 eV wide. Within that stretch it comes nearest at 3.71 eV, where ε is −0.23 + 14i along a, −0.14 + 15i along b and 0.25 + 15i along c."]}, "run_times": {"this_property": ["r²SCAN single point with independent-particle optics (12 atoms, 270 k-points, 135-point k-mesh for the optics, 215 bands, k·p interpolation between the k-points): 2.7 min on 4 vCPUs (AMD EPYC)."]}}